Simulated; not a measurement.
{"formula": "Pd2In", "space_group": "Pnma", "property": "shifts of the vibrations at Γ with pressure", "method": {"name": "harmonic modes at Γ, from force constants by perturbation theory in r²SCAN, in cells with 2% less and more volume, with the shape and atoms relaxed", "program": "The DFT code, with our own scripts for the modes and their slopes", "known_error": "In our only test on a metal, Sb, the slope was nearly twice the measured one, while in 14 insulators without moments, half of 62 measured slopes, all under 10 cm⁻¹ per GPa, were met within 0.4."}, "notes": ["A Grüneisen parameter is −d ln ν/d ln V, and a slope is that times the frequency over the bulk modulus, both at zero pressure and 0 K.", "In our tests, two codes' Grüneisen parameters differed by up to 0.15 for lines above 170 cm⁻¹, and mostly by up to 0.4 for those from 90 to 150, and none under 90 was compared. For a line near 90 cm⁻¹ that pressure softens fast, they were −5.9 and −4.4.", "In our tests on 20 non-magnetic metals in r²SCAN, 1.5 times the k-points along each axis changed the highest line's Grüneisen parameter by 3% or less in 18, and by 10 and 14% in the other two.", "The k-points can move a metal's low modes far: in our tests a denser mesh raised one by half in one metal, and made a large imaginary one real in another."], "caution": "Some of these results are doubtful; see the notes after them.", "structure": {"cell": {"a": 5.654, "b": 4.234, "c": 8.278}, "sites": [["Pd", "4c", 0.0677, 0.25, 0.2301], ["Pd", "4c", 0.1578, 0.25, 0.572], ["In", "4c", 0.1772, 0.25, 0.9]], "relaxed_in": "r²SCAN", "starting_structure": "a calculated one from the Materials Project"}, "values": {"highest_mode_slope_cm-1_per_GPa": 3.2, "highest_mode_gruneisen_parameter": 2.4, "least_gruneisen_parameter_of_modes_from_50_cm-1": 1.4, "modes": [{"frequency_cm-1": 52, "symmetry": "Ag", "allowed_in": "Raman", "gruneisen_parameter": 1.9, "slope_cm-1_per_GPa": 0.7, "kinetic_energy_and_motion": "Pd 81%, In 19%"}, {"frequency_cm-1": 57, "symmetry": "B1u", "allowed_in": "infrared", "gruneisen_parameter": 1.4, "slope_cm-1_per_GPa": 0.6, "kinetic_energy_and_motion": "Pd 55%, In 45%"}, {"frequency_cm-1": 65, "symmetry": "Ag", "allowed_in": "Raman", "gruneisen_parameter": 2.4, "slope_cm-1_per_GPa": 1.1, "kinetic_energy_and_motion": "Pd 58%, In 42%"}, {"frequency_cm-1": 76, "symmetry": "Au", "allowed_in": "neither Raman nor infrared", "gruneisen_parameter": 3.1, "slope_cm-1_per_GPa": 1.6, "kinetic_energy_and_motion": "Pd 63%, In 37%"}, {"frequency_cm-1": 78, "symmetry": "B3u", "allowed_in": "infrared", "gruneisen_parameter": 2.0, "slope_cm-1_per_GPa": 1.1, "kinetic_energy_and_motion": "Pd 79%, In 21%"}, {"frequency_cm-1": 82, "symmetry": "B2g", "allowed_in": "Raman", "gruneisen_parameter": 2.0, "slope_cm-1_per_GPa": 1.1, "kinetic_energy_and_motion": "Pd 52%, In 48%"}, {"frequency_cm-1": 87, "symmetry": "B1g", "allowed_in": "Raman", "gruneisen_parameter": 2.6, "slope_cm-1_per_GPa": 1.5, "kinetic_energy_and_motion": "In 54%, Pd 46%"}, {"frequency_cm-1": 97, "symmetry": "B3g", "allowed_in": "Raman", "gruneisen_parameter": 2.7, "slope_cm-1_per_GPa": 1.8, "kinetic_energy_and_motion": "Pd 57%, In 43%"}, {"frequency_cm-1": 102, "symmetry": "B1g", "allowed_in": "Raman", "gruneisen_parameter": 2.5, "slope_cm-1_per_GPa": 1.8, "kinetic_energy_and_motion": "Pd 96%"}, {"frequency_cm-1": 102, "symmetry": "B3u", "allowed_in": "infrared", "gruneisen_parameter": 2.0, "slope_cm-1_per_GPa": 1.4, "kinetic_energy_and_motion": "Pd 85%, In 15%"}, {"frequency_cm-1": 107, "symmetry": "Ag", "allowed_in": "Raman", "gruneisen_parameter": 2.3, "slope_cm-1_per_GPa": 1.7, "kinetic_energy_and_motion": "Pd 77%, In 23%"}, {"frequency_cm-1": 111, "symmetry": "B2g", "allowed_in": "Raman", "gruneisen_parameter": 2.6, "slope_cm-1_per_GPa": 2.0, "kinetic_energy_and_motion": "Pd 83%, In 17%"}, {"frequency_cm-1": 113, "symmetry": "Ag", "allowed_in": "Raman", "gruneisen_parameter": 2.6, "slope_cm-1_per_GPa": 2.1, "kinetic_energy_and_motion": "Pd 77%, In 23%"}, {"frequency_cm-1": 119, "symmetry": "B3u", "allowed_in": "infrared", "gruneisen_parameter": 2.9, "slope_cm-1_per_GPa": 2.4, "kinetic_energy_and_motion": "Pd 66%, In 34%"}, {"frequency_cm-1": 119, "symmetry": "B3g", "allowed_in": "Raman", "gruneisen_parameter": 3.1, "slope_cm-1_per_GPa": 2.5, "kinetic_energy_and_motion": "Pd 99%"}, {"frequency_cm-1": 124, "symmetry": "Au", "allowed_in": "neither Raman nor infrared", "gruneisen_parameter": 2.7, "slope_cm-1_per_GPa": 2.3, "kinetic_energy_and_motion": "Pd 100%"}, {"frequency_cm-1": 131, "symmetry": "B2g", "allowed_in": "Raman", "gruneisen_parameter": 2.4, "slope_cm-1_per_GPa": 2.2, "kinetic_energy_and_motion": "Pd 87%"}, {"frequency_cm-1": 137, "symmetry": "B1u", "allowed_in": "infrared", "gruneisen_parameter": 2.8, "slope_cm-1_per_GPa": 2.7, "kinetic_energy_and_motion": "Pd 51%, In 49%"}, {"frequency_cm-1": 142, "symmetry": "B2g", "allowed_in": "Raman", "gruneisen_parameter": 2.5, "slope_cm-1_per_GPa": 2.4, "kinetic_energy_and_motion": "Pd 58%, In 42%"}, {"frequency_cm-1": 145, "symmetry": "B2u", "allowed_in": "infrared", "gruneisen_parameter": 2.7, "slope_cm-1_per_GPa": 2.7, "kinetic_energy_and_motion": "Pd 99%"}, {"frequency_cm-1": 147, "symmetry": "B1u", "allowed_in": "infrared", "gruneisen_parameter": 2.9, "slope_cm-1_per_GPa": 2.9, "kinetic_energy_and_motion": "Pd 90%"}, {"frequency_cm-1": 158, "symmetry": "B3u", "allowed_in": "infrared", "gruneisen_parameter": 2.4, "slope_cm-1_per_GPa": 2.6, "kinetic_energy_and_motion": "Pd 67%, In 33%"}, {"frequency_cm-1": 163, "symmetry": "Au", "allowed_in": "neither Raman nor infrared", "gruneisen_parameter": 2.0, "slope_cm-1_per_GPa": 2.3, "kinetic_energy_and_motion": "In 63%, Pd 37%"}, {"frequency_cm-1": 165, "symmetry": "B1u", "allowed_in": "infrared", "gruneisen_parameter": 2.9, "slope_cm-1_per_GPa": 3.3, "kinetic_energy_and_motion": "Pd 90%"}, {"frequency_cm-1": 166, "symmetry": "B2g", "allowed_in": "Raman", "gruneisen_parameter": 2.6, "slope_cm-1_per_GPa": 3.0, "kinetic_energy_and_motion": "In 53%, Pd 47%"}, {"frequency_cm-1": 167, "symmetry": "B2u", "allowed_in": "infrared", "gruneisen_parameter": 2.1, "slope_cm-1_per_GPa": 2.4, "kinetic_energy_and_motion": "In 64%, Pd 36%"}, {"frequency_cm-1": 168, "symmetry": "Ag", "allowed_in": "Raman", "gruneisen_parameter": 2.8, "slope_cm-1_per_GPa": 3.3, "kinetic_energy_and_motion": "Pd 60%, In 40%"}, {"frequency_cm-1": 176, "symmetry": "B3g", "allowed_in": "Raman", "gruneisen_parameter": 2.14, "slope_cm-1_per_GPa": 2.6, "kinetic_energy_and_motion": "In 57%, Pd 43%"}, {"frequency_cm-1": 180, "symmetry": "B3u", "allowed_in": "infrared", "gruneisen_parameter": 2.3, "slope_cm-1_per_GPa": 2.8, "kinetic_energy_and_motion": "In 62%, Pd 38%"}, {"frequency_cm-1": 183, "symmetry": "Ag", "allowed_in": "Raman", "gruneisen_parameter": 2.18, "slope_cm-1_per_GPa": 2.7, "kinetic_energy_and_motion": "In 52%, Pd 48%"}, {"frequency_cm-1": 185, "symmetry": "B2g", "allowed_in": "Raman", "gruneisen_parameter": 2.65, "slope_cm-1_per_GPa": 3.4, "kinetic_energy_and_motion": "Pd 73%, In 27%"}, {"frequency_cm-1": 189, "symmetry": "B1u", "allowed_in": "infrared", "gruneisen_parameter": 2.29, "slope_cm-1_per_GPa": 3.0, "kinetic_energy_and_motion": "Pd 51%, In 49%"}, {"frequency_cm-1": 196, "symmetry": "B1g", "allowed_in": "Raman", "gruneisen_parameter": 2.4, "slope_cm-1_per_GPa": 3.2, "kinetic_energy_and_motion": "Pd 58%, In 42%"}], "bulk_modulus_GPa": 146, "percent_change_of_axes_for_1_percent_of_volume": {"a": 0.38, "b": 0.32, "c": 0.3}}, "ground_state": {"method": "r²SCAN", "program": "dft", "energy_above_hull_meV_per_atom": 0, "magnetic_order": "none"}, "notes_on_the_results": {"notes": ["If it's really a metal, free electrons largely hide the infrared lines.", "A separate calculation of its harmonic spectrum, by frozen waves, found no imaginary mode at its own wavevectors."]}, "run_times": {"this_property": ["r²SCAN relaxation in a fixed cell, 8 runs (12 atoms, 480 k-points): from 9 s (1 step) to 55 s (3 steps) on 16 vCPUs, summing to 3.0 min.", "r²SCAN DFPT Γ-point phonons with their ground state, 3 runs (12 atoms, 480 k-points): 19 to 35 min each on 16 vCPUs, summing to 82 min.", "Together these used 23 vCPU-hours."]}}